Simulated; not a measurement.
{"formula": "Mn3B4", "space_group": "Immm", "property": "dilute substitutional solute", "of": {"solute": "O", "on_the_site_of": "B"}, "method": {"name": "r²SCAN supercell, relaxed in a fixed cell and corrected for its strain", "program": "dft", "known_error": "In pure non-magnetic metals, plain r²SCAN missed 22 measured heats of solution by 0.13 eV on average and up to 0.5, 32 changes of volume by 0.6 Å³ and up to 3.8, with transition metals' the worst, and 18 bindings with a vacancy by 0.07 eV and up to 0.2, and all three heats at saturation were 0.3 to 0.7 eV too high; no compound was checked; no magnet was checked in this functional."}, "notes": ["An element's sites are numbered in the order in which the structure lists them.", "The remaining notes are on the crystal's structure and ground state.", "r²SCAN can give a metal moments that are too large, or that the real one lacks, and can choose the wrong order."], "structure": {"cell": {"a": 2.943, "b": 3.004, "c": 12.876}, "sites": [["Mn", "2a", 0, 0, 0], ["Mn", "4j", 0.5, 0, 0.1874], ["B", "4i", 0, 0, 0.4334], ["B", "4j", 0.5, 0, 0.3585]], "relaxed_in": "r²SCAN", "starting_structure": "a calculated one from the Materials Project"}, "values": {"replaces": "B", "site": ["B", "4j", 0.5, 0, 0.3585], "heat_of_solution_from_its_element_eV": 0.76, "chemical_potential_of_the_replaced_atom_for_that_heat_from_its_element_eV": -0.08, "heat_of_solution_at_saturation_eV": 5.55, "change_of_volume_Å3_per_solute_atom": 4.2}, "ground_state": {"method": "r²SCAN", "program": "dft", "energy_above_hull_meV_per_atom": 20, "magnetic_order": "ferromagnetic"}, "notes_on_the_results": {"notes": ["One atom of O took the place of one of B in a ferromagnetic supercell of 91 atoms that repeats every 9.9 Å, and the atoms were relaxed in the fixed cell. Each of two unlike sites was calculated.", "Its heat of solution on B2 is 0.76 eV, counted from O₂ molecules. That is for the growth of the host that favours the solute most, with a chemical potential, counted from the element at 0 K, of −0.08 eV for B, in equilibrium with solid MnB₄ from the Materials Project and solid MnB from the Materials Project. The heat would be 1.49 eV on B1. At saturation the heat on B2 is 5.55 eV, with chemical potentials, counted from the elements at 0 K, of −4.79 eV for O and −0.08 eV for B, in equilibrium with solid MnB₄ from the Materials Project, solid MnB from the Materials Project and solid B₆O from the Materials Project. The higher the heat at saturation, the less dissolves there. The other elements' sites weren't calculated, and may be cheaper.", "With the O on B2, relaxing moves the nearest atoms: 2 B by 0.11 Å outwards. The O ends 0.64 Å off the site, and as nearest neighbours has 5 Mn at 1.77 to 2.07 Å. By the cell's stress and the host's bulk modulus, each atom of O would swell the crystal by 4.2 Å³, or 51% of a mean atom's volume. For the fixed cell's strain, 0.01 eV has been taken off its energy there. The O has next to no moment. It changes the crystal's net moment by +0.07 μB.", "On B1 the O would change the volume by +7.6 Å³, has a moment of 0.12 μB along the host's, and has 3 B at 1.39 to 2.29 Å and 4 Mn at 2.22 Å.", "No site between the atoms was calculated. Each cell was relaxed again after the O had been pushed 0.3 Å off its place, so that no symmetry could hold it. That gained no more than 0.02 eV. A lower form may still have been missed. Zero-point motion and the entropy of vibrations are left out."]}, "run_times": {"this_property": ["Choice of a supercell: 2 s on 16 vCPUs (AMD EPYC).", "r²SCAN single point (7 atoms, 2,496 k-points, spin-polarised): 42 s on 16 vCPUs (AMD EPYC).", "r²SCAN single point, 4 runs (spin-polarised): from 35 s (7 atoms, 2,496 k-points) to 6.2 min (91 atoms, 192 k-points) on 16 vCPUs (AMD EPYC), summing to 13 min.", "r²SCAN relaxation in a fixed cell, 6 runs (91 atoms, 3×3×3 k-mesh, spin-polarised): from 59 s (4 steps) to 3.9 min (8 steps) on 16 vCPUs (AMD EPYC), summing to 17 min.", "Together these used 8.2 vCPU-hours.", "Its runs, timed or not, include those on the perfect crystal, but not any shared ones behind its elements' energies and its competing phases."]}}